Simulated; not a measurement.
{"series": "Loss of dmp from Si(dmp)Z3 as a radical, in the gas", "what_changes": "the ligand Z, which stays", "about": "These values are gathered from the members' own records, and the series may have further members that aren't given here. A pair of members is compared in the methods that have both. The methods disagree on it if two put it in opposite orders, each by more than any stated margin, and it's otherwise too close to tell if one is within that margin. Signs are counted likewise. A percentage is null where the mean size is within the margin. Agreement between methods doesn't show that they're right.", "quantities": [{"quantity": "the reaction's enthalpy at 298 K, in kJ/mol", "methods_and_checks": ["Single points, in Gaussian bases, on PBE0-D3(BJ) structures, with shared vibrational and spin–orbit terms. CCSD(T) is in a triple-zeta basis, with MP2's correction to quadruple zeta. A member may never have been made. The check that follows covers only the members that are marked as within it. On 36 measured main-group bond enthalpies (nearly all to H, halogens or alkyls, and none of them to Ga or In), ωB97M-V is off by a mean of 10 kJ/mol (3.1%), and passes the marks that were set beforehand."], "members": [{"member": "SiH3(dmp) (Z = H)", "ωB97M-V": 368.1, "PBE0-D3(BJ)": 347.8, "r²SCAN-D4": 328.2, "ωB97M(2)": 368.0, "CCSD(T)": 359.4}, {"member": "SiMe3(dmp) (Z = Me)", "ωB97M-V": 379.8, "PBE0-D3(BJ)": 354.5, "r²SCAN-D4": 338.0, "ωB97M(2)": 379.0, "CCSD(T)": 372.2}, {"member": "SiF3(dmp) (Z = F)", "ωB97M-V": 441.3, "PBE0-D3(BJ)": 414.1, "r²SCAN-D4": 399.4, "ωB97M(2)": 436.4, "CCSD(T)": 432.1}, {"member": "SiCl3(dmp) (Z = Cl)", "ωB97M-V": 394.8, "PBE0-D3(BJ)": 369.4, "r²SCAN-D4": 349.2, "ωB97M(2)": 396.1, "CCSD(T)": 388.3}, {"member": "Si(NMe2)3(dmp) (Z = NMe2, dimethylamido)", "ωB97M-V": 385.1, "PBE0-D3(BJ)": 356.0, "r²SCAN-D4": 335.7, "ωB97M(2)": 381.7, "CCSD(T)": 375.8}, {"member": "Si(OMe)3(dmp) (Z = OMe, methoxo)", "ωB97M-V": 405.8, "PBE0-D3(BJ)": 376.3, "r²SCAN-D4": 358.3, "ωB97M(2)": 400.4, "CCSD(T)": 395.6}], "agreement": {"margin": 4.0, "all methods": {"on_each_member's_sign": {"agree": 6, "disagree": 0}, "on_each_pair's_order": {"agree": 14, "disagree": 0, "too_close_to_tell": 1}}, "PBE0-D3(BJ) against ωB97M-V": {"on_each_member's_sign": {"agree": 6, "disagree": 0}, "on_each_pair's_order": {"agree": 14, "disagree": 0, "too_close_to_tell": 1}, "mean_difference": -26.1, "mean_absolute_difference_as_percent_of_the_mean_size": 6.6, "mean_absolute_difference_in_changes_between_members_as_percent_of_their_mean_size": 13.0}, "r²SCAN-D4 against ωB97M-V": {"on_each_member's_sign": {"agree": 6, "disagree": 0}, "on_each_pair's_order": {"agree": 14, "disagree": 0, "too_close_to_tell": 1}, "mean_difference": -44.4, "mean_absolute_difference_as_percent_of_the_mean_size": 11.2, "mean_absolute_difference_in_changes_between_members_as_percent_of_their_mean_size": 15.1}, "ωB97M(2) against ωB97M-V": {"on_each_member's_sign": {"agree": 6, "disagree": 0}, "on_each_pair's_order": {"agree": 14, "disagree": 0, "too_close_to_tell": 1}, "mean_difference": -2.22, "mean_absolute_difference_as_percent_of_the_mean_size": 0.7, "mean_absolute_difference_in_changes_between_members_as_percent_of_their_mean_size": 11.1}, "CCSD(T) against ωB97M-V": {"on_each_member's_sign": {"agree": 6, "disagree": 0}, "on_each_pair's_order": {"agree": 14, "disagree": 0, "too_close_to_tell": 1}, "mean_difference": -8.58, "mean_absolute_difference_as_percent_of_the_mean_size": 2.2, "mean_absolute_difference_in_changes_between_members_as_percent_of_their_mean_size": 5.3}}}]}